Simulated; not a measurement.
{"step": "CHC(C)O* → CC(C)O* + H*", "face": "Ru(10-15)", "about": "Part of a network of reactions for the thermal atomic layer deposition of Ru on itself. The slab was cut from the crystal at rev-vdW-DF2's lattice (a = 2.711, c = 4.276 Å), and is 7.2 Å thick, with its lowest 50% of atoms held. It has narrow (0001) terraces, between steps of both close-packed sorts. In rev-vdW-DF2's tests of this slab with Cl, CO and an adatom, a finer k-mesh than the energies' moved an energy of adsorption by up to 0.01 eV (0.6%), a wider cell (where the site was the same) by 0.01 eV (0.6%), and more held layers by 0.13 eV (7.0%), where the percentages are of those energies' mean size.", "method": "Plane-wave PAW DFT in our DFT code. rev-vdW-DF2 made the structures and vibrations, from starts that learned potentials proposed, and r²SCAN+rVV10, optB88-vdW and RPBE are single points on those structures. optB88-vdW is close kin to rev-vdW-DF2, so their agreement shows little, and RPBE has no dispersion, so it binds large fragments too weakly. A star marks what is adsorbed. Each fragment is alone in its cell on a clean face, where a film that grows is crowded and rough. Energies are electronic, with no zero-point energy unless they say so. The slab is Ru80, with its lowest 40 atoms held, in a cell of 1.35 nm² by 22.5 Å, with a dipole correction. Its k-mesh is 2×2 shifted for structures and 3×3 for energies, which are extrapolated from a Gaussian smearing of 0.2 eV. Each energy had a search for lower electronic states. rev-vdW-DF2's also tested for a magnet, and the other methods have spin only where it found one. Wavenumbers are with the slab held still, so by the reduced mass the stretch of a bond to one of its atoms is too low, by up to about half where that atom is much the lighter. Reactants and products are each at their lowest found, and apart, from runs that aren't among those timed here. Atoms count as bonded within 1.22 times the sum of their covalent radii plus 0.1 Å, and hollows of different stacking aren't told apart.", "search": "The learned potential PET-MAD began 18 scans and 40 guesses with the bonds half made, and refined the lowest, which it also tried at 24 other places. Another learned potential climbed from 32 copies of the lowest tops. DFT tried 3 of the lowest paths, and a lower one may exist. Moves between sites and conformers are taken to be faster than the step. One calculator jumped between all these structures, which is the likely cause of any warning on its trajectory's energy.", "known_errors": ["Against 15 barriers of small molecules on Ru, Rh, Ir and NiAl, derived from measurements (three are those of functionals that match molecular beams, one of them RPBE), the mean absolute error was 0.41 eV (46% of the mean size) in rev-vdW-DF2, 0.50 (55%) in r²SCAN+rVV10, 0.35 (39%) in optB88-vdW and 0.16 (18%) in RPBE. On average rev-vdW-DF2 put the 7 from the gas 0.56 eV (77%) too low, the 5 splittings on the surface 0.29 eV (31%) too low and the 3 recombinations 0.28 eV (22%) too high. In rev-vdW-DF2, 29 differences between them of over 0.2 eV (0.87 on average) were 58% off, and 86% had the right sign. So rev-vdW-DF2 missed our pass mark (0.2 eV and 25%, with differences under 50% off and 85% right in sign). RPBE met it. Trends between faces are barely tested. No measured case had a halogen, a precursor or a large ligand, or was on Mo or a silicide.", "A random 162 steps were searched again on PET-MAD alone, about three times as hard and from another seed. In rev-vdW-DF2 its top was over 0.1 eV lower (about 14% of a typical barrier) in 24, and that much higher in 11. Only 10 of the lower ones were converged saddles that lead to the products, and those were at most 0.5 eV lower.", "As a test of the program alone, VASP made r²SCAN+rVV10 single points on the same structures for 1099 steps of smaller fragments without spin. Its barriers differed from our DFT code's by a mean 0.004 eV (0.6% of their mean size), and by at most 0.03."], "outcome": "The top is a saddle that was converged on DFT's forces, with a negative curvature along its mode. DFT relaxations from its two sides gave the structures before and after it. Those could stop at 0.05 eV/Å, so either may be a shelf and no true minimum.", "top_above_the_reactants_eV": {"rev-vdW-DF2": 0.68, "r²SCAN+rVV10": 0.71, "optB88-vdW": 0.75, "RPBE": 0.64, "range": "0.11 eV, 16% of their mean size (0.07 eV without RPBE)"}, "reaction_energy_eV": {"rev-vdW-DF2": 0.02, "r²SCAN+rVV10": -0.03, "optB88-vdW": 0.08, "RPBE": 0.03, "range": "0.11 eV, of values near zero (0.11 eV without RPBE)", "signs": "too near zero to tell"}, "rates": {"about": "By transition-state theory, at kT/h over the highest in free energy of the top and the two sides, with no tunnelling, diffusion or count of equivalent paths. Where two fragments meet, a constant is per site, and is to be multiplied by both coverages. The adsorbate's atoms vibrate harmonically on a rigid slab, with imaginary modes and those under 50 cm⁻¹ raised to that, which understates the entropy of what is loosely bound.", "°C": [200, 300, 400], "forward": {"rev-vdW-DF2_zero_point_change_to_the_top_eV": -0.16, "rev-vdW-DF2_prefactor_over_the_top_at_300_°C_per_s": "1.8e+13", "log10_rate_constant_per_s": {"rev-vdW-DF2": [7.6, 8.6, 9.4], "r²SCAN+rVV10": [7.3, 8.4, 9.2], "optB88-vdW": [6.9, 8.1, 8.9], "RPBE": [8.0, 9.0, 9.7], "range": [1.1, 0.9, 0.8], "range_without_RPBE": [0.7, 0.5, 0.5]}}, "backward": {"rev-vdW-DF2_zero_point_change_to_the_top_eV": -0.03, "rev-vdW-DF2_prefactor_over_the_top_at_300_°C_per_s": "1.7e+13", "log10_rate_constant_per_s": {"rev-vdW-DF2": [6.4, 7.6, 8.5], "r²SCAN+rVV10": [5.6, 7.0, 8.0], "optB88-vdW": [6.4, 7.7, 8.5], "RPBE": [6.9, 8.1, 8.9], "range": [1.3, 1.1, 0.9], "range_without_RPBE": [0.8, 0.7, 0.5]}}}, "in_rev-vdW-DF2": {"apart": {"CHC(C)O*": "C to 3 Ru; C to 1 Ru; C to 2 Ru; O to 1 Ru", "CC(C)O*": "C to 3 Ru (×2); C to 2 Ru; O to 1 Ru", "H*": "H to 2 Ru"}, "along_the_path": {"before": {"eV_against_the_top_on_the_structures_mesh": -0.53, "parting_C3–H4_Å": 1.13, "bonded": "C to 4 Ru; C to 2 Ru; C to 3 Ru; O to 1 Ru"}, "top": {"eV_against_the_top_on_the_structures_mesh": 0.0, "parting_C3–H4_Å": 1.66, "bonded": "C to 4 Ru; C to 2 Ru; C to 3 Ru; H to 1 Ru; O to 1 Ru"}, "after": {"eV_against_the_top_on_the_structures_mesh": -0.55, "parting_C3–H4_Å": 2.8, "bonded": "C to 4 Ru; C to 2 Ru; C to 3 Ru; H to 3 Ru; O to 1 Ru"}}, "at_the_top": {"bonds_to_the_slab_Å": {"C1–Ru(s)": [1.99, 2.03, 2.41, 2.42], "C2–Ru(s)": [2.35, 2.42], "C3–Ru(s)": [2.01, 2.02, 2.17], "H4–Ru(s)": [1.68], "O5–Ru(s)": [2.08]}, "own_bonds_Å": {"C1–C2": 1.46, "C2–C3": 1.45, "C2–O5": 1.32}, "bader_charge_e": -1.36, "bader_charges_e": {"C1": -0.5, "C2": 0.63, "C3": -0.44, "H4": -0.04, "O5": -1.02}, "work_function_eV": {"clean": 4.87, "with_it": 5.05}, "d_band_centre_of_the_bonded_atoms_when_clean_eV": -1.46, "largest_move_of_a_slab_atom_Å": 0.17, "wavenumbers_cm-1": "798i 170 254 306 334 348 413 420 593 611 694 979 1150 1246 1778", "structure_Å": "C1 0.00 0.00 0.18; C2 -0.35 -1.26 0.83; C3 -1.61 -1.79 0.36; H4 -1.78 -3.35 0.91; O5 0.59 -1.89 1.51; Ru(s) -0.76 1.02 -1.41; Ru(s) -0.46 -1.69 -1.48; Ru(s) 1.51 1.26 -0.11; Ru(s) 1.88 -1.50 -0.08; Ru(s) -2.90 -0.64 -0.67; Ru(s) -2.51 -3.33 -0.60"}}, "run_times": ["a search for a fragment's poses with the learned potential PET-MAD (85 atoms): 287 s on 16 vCPUs (AMD EPYC).", "a search for a step's saddles with the learned potential PET-MAD (85 atoms): 603 s on 16 vCPUs (AMD EPYC).", "rev-vdW-DF2 search for a saddle and its ends in our DFT code, with the learned potential PET-MAD choosing the steps, 2 runs (85 atoms): 419 to 555 s each on 16 vCPUs (AMD EPYC).", "rev-vdW-DF2 relaxation of a slab in our DFT code (80 atoms): 45 s on 16 vCPUs (AMD EPYC).", "rev-vdW-DF2 single point on a slab in our DFT code, with a search for lower electronic states, 3 runs (80 to 85 atoms): 29 to 407 s each on 16 vCPUs (AMD EPYC).", "r²SCAN+rVV10 single point on a slab in our DFT code, with a search for lower electronic states, 2 runs (80 to 85 atoms): 156 to 185 s each on 16 vCPUs (AMD EPYC).", "optB88-vdW single point on a slab in our DFT code, with a search for lower electronic states, 2 runs (80 to 85 atoms): 50 to 54 s each on 16 vCPUs (AMD EPYC).", "RPBE single point on a slab in our DFT code, with a search for lower electronic states, 2 runs (80 to 85 atoms): 37 to 44 s each on 16 vCPUs (AMD EPYC).", "searches for saddles and their ends with a learned potential, and not DFT (85 atoms): 17 s on one shared H100.", "rev-vdW-DF2 force constants of an adsorbate by finite differences in our DFT code (85 atoms): 551 s on 16 vCPUs (AMD EPYC)."]}